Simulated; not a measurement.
{"formula": "CaCTeO5", "space_group": "Pbca", "property": "effective masses", "method": {"name": "r²SCAN without spin–orbit coupling or phonons, as the bare bands' conductivity masses, averaged over each edge's carriers at 300 K", "program": "The DFT code and BoltzTraP2 26.3.1", "known_error": "We have no test on bands as narrow as its holes', whose masses depend strongly on the functional, and whose real carriers often hop as small polarons, while in our tests the electrons' masses of 12 semiconductors were 8% off HSE06's."}, "notes": ["A carrier's mass is the harmonic mean over directions.", "The distance to the next band is the least at one k-point, among the states within 0.1 eV of the edge.", "A density-of-states mass gives the effective density of states at 300 K, and can lie under the conductivity mass where a band isn't parabolic.", "Spin–orbit coupling on its heavy atoms can change the masses markedly.", "Coordinates of k are in the reciprocal axes of the conventional cell.", "The remaining notes are on the crystal's structure and ground state.", "The gap in r²SCAN is typically 20 to 30% too narrow, by our tests."], "caution": "Some of these results are doubtful; see the notes after them.", "structure": {"cell": {"a": 6.94, "b": 11.176, "c": 10.588}, "sites": [["Ca", "8c", 0.0189, 0.1721, 0.01], ["C", "8c", 0.2353, 0.2385, 0.2439], ["Te", "8c", 0.0922, 0.5154, 0.8665], ["O", "8c", 0.0213, 0.6086, 0.0263], ["O", "8c", 0.1426, 0.1391, 0.2252], ["O", "8c", 0.1572, 0.5031, 0.4194], ["O", "8c", 0.2199, 0.7301, 0.8574], ["O", "8c", 0.2272, 0.6961, 0.6492]], "relaxed_in": "r²SCAN", "starting_structure": "a measured one from the Crystallography Open Database"}, "values": {"electron_mass_mₑ": 1.9, "electron_masses_by_direction_mₑ": {"along a": 1.1, "along c": 2.6, "along b": 3.3}, "electron_density_of_states_mass_mₑ": 2.7, "effective_density_of_conduction_states_at_300_K_per_cm3": 1.1e+20, "conduction_bottom_at": "near k = (0, 0.22, 0)", "distance_to_the_next_conduction_band_eV": 0.0, "hole_mass_mₑ": 4.1, "hole_masses_by_direction_mₑ": {"along c": 3.2, "along a": 4.4, "along b": 5.3}, "hole_density_of_states_mass_mₑ": 3.4, "effective_density_of_valence_states_at_300_K_per_cm3": 1.6e+20, "valence_top_at": "Γ", "distance_to_the_next_valence_band_eV": 0.0}, "ground_state": {"method": "r²SCAN", "program": "dft", "energy_above_hull_meV_per_atom": 0, "magnetic_order": "none"}, "notes_on_the_results": {"notes": ["HSE06 puts the valence top near k = (0, 0.22, 0), so the holes' masses may differ from these."]}, "run_times": {"this_property": ["r²SCAN single point with band energies, 7 runs (64 atoms, 12 k-points): from 14 s (bands at 1 k-point) to 3.1 min (bands at 320 k-points) on 16 vCPUs (AMD EPYC), summing to 12 min.", "BoltzTraP2, band interpolation and Boltzmann transport (64 atoms, 16 bands, 418 irreducible k-points): 8 s on 4 vCPUs (AMD EPYC).", "Together these used 3.3 vCPU-hours."]}}